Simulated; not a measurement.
{"formula": "Rb2AgHCl6", "space_group": "P2_1/c", "property": "electric field gradients and quadrupole couplings", "method": {"name": "r²SCAN+rVV10", "program": "dft", "known_error": "In our tests on 74 crystals, 83 quadrupole couplings of various elements lay typically 10% from the measured ones, and within 25% four times in five, though small ones can be far off."}, "notes": ["The gradients are for atoms at rest. Vzz is the tensor's principal value of largest size. A coupling is the size of eQVzz/h, for the isotope's tabulated quadrupole moment Q (Stone, IAEA, INDC(NDS)-0833, 2021). A site's number counts its element's sites in the structure's order.", "Our tests had no ²H.", "The remaining notes are on the crystal's structure and ground state.", "The gap of a halide in r²SCAN+rVV10 is typically 25 to 35% too narrow, by our tests."], "structure": {"cell": {"a": 6.675, "b": 7.378, "c": 12.393, "beta": 120.77}, "sites": [["Rb", "4e", 0.2637, 0.0783, 0.7397], ["Ag", "2a", 0, 0, 0], ["H", "2d", 0.5, 0, 0.5], ["Cl", "4e", 0.1849, 0.5515, 0.7147], ["Cl", "4e", 0.3172, 0.6251, 0.0087], ["Cl", "4e", 0.3185, 0.1608, 0.0278]], "relaxed_in": "r²SCAN+rVV10", "starting_structure": "a calculated one from the Alexandria database"}, "values": {"sites": {"Rb": {"Vzz_1e21_V_per_m2": 2.54, "asymmetry": 0.46, "isotope": "87Rb", "quadrupole_coupling_size_MHz": 8.19, "highest_NQR_line_MHz": 4.24}, "Ag": {"Vzz_1e21_V_per_m2": -3.59, "asymmetry": 0.37}, "H": {"Vzz_1e21_V_per_m2": 0.43, "asymmetry": 0.03, "isotope": "2H", "quadrupole_coupling_size_MHz": 0.029, "highest_NQR_line_MHz": 0.022}, "Cl1": {"Vzz_1e21_V_per_m2": 24.3, "asymmetry": 0.15, "Vzz_axis": "towards a neighbouring Ag", "isotope": "35Cl", "quadrupole_coupling_size_MHz": 48.1, "highest_NQR_line_MHz": 24.1}, "Cl2": {"Vzz_1e21_V_per_m2": 13.6, "asymmetry": 0.06, "Vzz_axis": "towards a neighbouring H", "isotope": "35Cl", "quadrupole_coupling_size_MHz": 27.0, "highest_NQR_line_MHz": 13.5}, "Cl3": {"Vzz_1e21_V_per_m2": 26.1, "asymmetry": 0.06, "Vzz_axis": "towards a neighbouring Ag", "isotope": "35Cl", "quadrupole_coupling_size_MHz": 51.5, "highest_NQR_line_MHz": 25.8}}}, "ground_state": {"method": "r²SCAN+rVV10", "program": "dft", "energy_above_hull_meV_per_atom": 39, "magnetic_order": "none"}, "notes_on_the_results": {"notes": ["By Löwdin's projections, Cl1's p orbital along the axis of Vzz holds 1.56 electrons, and the two across it 1.96 each on average; Cl2's p orbital along the axis of Vzz holds 1.64 electrons, and the two across it 1.93 each on average; Cl3's p orbital along the axis of Vzz holds 1.54 electrons, and the two across it 1.97 each on average. These counts move charge from anions to cations, so they compare only between sites with like neighbours, and to about 0.03 electron. In our tests such counts followed large changes of a gradient, but not always those of about 10%."]}, "run_times": {"this_property": ["r²SCAN+rVV10 single point with electric field gradients (20 atoms, 72 k-points): 27 s on 16 vCPUs (Intel Xeon).", "r²SCAN+rVV10 single point (20 atoms, 72 k-points): 27 s on 16 vCPUs (Intel Xeon).", "Together these used 14 vCPU-minutes."]}}